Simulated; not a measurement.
{"formula": "Rb2Ag2UTe4", "space_group": "C2/m", "property": "magnetic ground state among collinear orders", "method": {"name": "r²SCAN+rVV10", "program": "dft", "known_error": "On compounds of Ce, Yb and the actinides in our tests, it told rightly whether a magnet has a net moment or is an antiferromagnet in 29 of 41, and gave moments to 30 of 43 that have no magnetic order. Its competing phases and elements may have used any of our builds. Put on one zero, their energies agreed within 0.13 meV per atom in nine of ten, but about one magnetic run in fifty ended in another state."}, "notes": ["The moments are spins alone, and a site's is that within a sphere whose radius is about 0.4 of its atom's shortest bond.", "A label such as Te1 counts that element's sites, in the structure's order.", "A partly filled 5f shell has several states in r²SCAN, and a calculation can end in one that is up to 0.1 eV per atom above the lowest, with another gap and another ranking of the magnetic orders.", "The moments on uranium are the spins alone, without the orbital moment, which opposes the spin and is usually as large or larger. The real moments on uranium, and their order, may be quite different, or they may vanish.", "Spin–orbit coupling, which is left out, splits the 5f bands of uranium, and may change the band gap markedly."], "caution": "Some of these results are doubtful; see the notes after them.", "values": {"magnetic_order": "antiferromagnetic", "kind_of_order_is_decided_in_this_method": true, "net_moment_μB_per_formula_unit": 0.0, "site_moments_μB": {"U": [2.21, -2.21], "Te1": [0.05, -0.05], "Te2": [0.04, -0.04]}, "list_of_orders": [{"order": "spins opposed in none of the U–U pairs at 4.51 Å, all at 8.45 Å and all at 8.61 Å", "energy_meV_per_magnetic_atom": -5.8}, {"order": "the ground state's order (spins opposed in none of the U–U pairs at 4.51 Å, all at 8.45 Å and none at 8.61 Å)", "energy_meV_per_magnetic_atom": -5.7}, {"order": "spins opposed in none of the U–U pairs at 4.51 Å, half at 8.45 Å and all at 8.61 Å", "energy_meV_per_magnetic_atom": -3.3}, {"order": "spins opposed in none of the U–U pairs at 4.51 Å, half at 8.45 Å and none at 8.61 Å", "energy_meV_per_magnetic_atom": -2.9}, {"order": "parallel spins", "energy_meV_per_magnetic_atom": 0}, {"order": "spins opposed in all of the U–U pairs at 4.51 Å, half at 8.45 Å and all at 8.61 Å", "energy_meV_per_magnetic_atom": 6.7}]}, "structure": {"cell": {"a": 16.282, "b": 4.51, "c": 8.615, "beta": 109.71}, "sites": [["Rb", "4i", 0.1332, 0, 0.5713], ["Ag", "4i", 0.316, 0, 0.0132], ["U", "2a", 0, 0, 0], ["Te", "4i", 0.1956, 0, 0.1949], ["Te", "4i", 0.4869, 0, 0.2391]], "relaxed_in": "r²SCAN+rVV10", "starting_structure": "a calculated one from the Alexandria database"}, "ground_state": {"method": "r²SCAN+rVV10", "program": "dft", "energy_above_hull_meV_per_atom": null}, "notes_on_the_results": {"notes": ["By their coarse meshes of k-points, the list's energies can be several meV off.", "Spins are parallel out to 4.51 Å, and opposed in all of the U–U pairs at 8.45 Å and in none at 8.62 Å. The spins form alternating (100) layers, 7.7 Å apart.", "This is the lowest state found from nine collinear starts. The list's distances and energies, per U, are from rougher runs with fewer k-points, on the structure relaxed from parallel spins. With the two compared states relaxed and with the full k-points, this state lies 5.7 meV per U below parallel spins. The order that is lowest in the list has no final run to set against this one, so the pattern of the opposed spins is in doubt. The list leaves out further states.", "In r²SCAN+rVV10, a gap as narrow as this crystal's is often half the real one, or less.", "The f electrons can settle in several states here, and a plain start needn't reach the lowest. So after a first relaxation and search of the magnetic orders, the DFT code searched for it, on coarse settings and with no symmetry imposed. The r²SCAN+rVV10 structure and order were then found again, starting from that search's orbitals, which have less symmetry than the structure that is given, as the final ones may. A lower state may still exist, as in a larger cell. The starts and orders that this record tells of are the second search's. Each search of the orbitals was also tried with a negligible U, of 10⁻⁶ eV, which can change where it ends. The crystal isn't compared with competing phases, since their orbitals weren't searched in that way. The ground state wasn't run with spin–orbit coupling."]}}